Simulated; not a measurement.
{"formula": "CrSn2F6", "space_group": "C2/c", "property": "magnetic ground state among collinear orders", "method": {"name": "r²SCAN+U+rVV10 (U = 1 eV on Cr)", "program": "dft", "known_error": "On oxides and halides with a U in our tests, it told rightly whether a magnet has a net moment or is an antiferromagnet in 158 of 184, missed measured ordered moments by 0.3 μB on average, and gave an order to 10 of 11 that really have none. Its competing phases and elements may have used any of our builds. Put on one zero, their energies agreed within 0.13 meV per atom in nine of ten, but about one magnetic run in fifty ended in another state."}, "notes": ["The moments are spins alone, and a site's is that within a sphere whose radius is about 0.4 of its atom's shortest bond.", "The values with spin–orbit coupling rest on a further run, with no atom moved and the spins started along c. All the others leave it out.", "In our tests on five chlorides and bromides, the gap in r²SCAN with a U was up to 1.5 eV too narrow. We have tested no fluoride, whose gap may be several eV too narrow."], "caution": "Some of these results are doubtful; see the notes after them.", "structure": {"cell": {"a": 9.343, "b": 11.368, "c": 5.104, "beta": 104.04}, "sites": [["Cr", "4e", 0, 0.0881, 0.25], ["Sn", "8f", 0.1514, 0.3778, 0.0975], ["F", "8f", 0.1121, 0.3264, 0.4668], ["F", "8f", 0.1288, 0.0616, 0.6109], ["F", "8f", 0.1439, 0.1913, 0.0618]], "relaxed_in": "r²SCAN+U+rVV10 (U = 1 eV on Cr)", "starting_structure": "a calculated one from the Alexandria database"}, "values": {"magnetic_order": "ferromagnetic", "kind_of_order_is_decided_in_this_method": false, "net_moment_μB_per_formula_unit": 4.0, "magnetisation_T": 0.35, "site_moments_μB": {"Cr": 3.12}, "with_spin_orbit": {"sizes_of_spin_moments_μB": {"Cr": 3.12}, "net_spin_moment_μB_per_formula_unit": 4.0}, "without_it_on_the_same_k_points": {"sizes_of_spin_moments_μB": {"Cr": 3.12}, "net_spin_moment_μB_per_formula_unit": 4.0}, "list_of_orders": [{"order": "spins opposed in none of the Cr–Cr pairs at 3.24 Å and all at 6.01 Å", "energy_meV_per_magnetic_atom": -0.2}, {"order": "spins opposed in none of the Cr–Cr pairs at 3.24 Å and half at 6.01 Å", "energy_meV_per_magnetic_atom": -0.1}, {"order": "spins opposed in half of the Cr–Cr pairs at 3.24 Å and none at 6.01 Å", "energy_meV_per_magnetic_atom": 0.0}, {"order": "parallel spins", "energy_meV_per_magnetic_atom": 0}, {"order": "spins opposed in all of the Cr–Cr pairs at 3.24 Å and all at 6.01 Å", "energy_meV_per_magnetic_atom": 0.2}]}, "ground_state": {"method": "r²SCAN+U+rVV10", "program": "dft", "energy_above_hull_meV_per_atom": 127}, "notes_on_the_results": {"notes": ["By their coarse meshes of k-points, the list's energies can be several meV off.", "The lowest orders that were compared lie within 1 meV per magnetic atom of each other, so in this method the crystal would order only below about 10 K, if at all, unless other pairs of spins couple more strongly.", "The crystal's relaxation moved far from the starting structure.", "The crystal's strongest bonds, judged by their lengths, formed chains before its relaxation, and now form a three-dimensional network.", "The magnetic order is undecided, since the lowest states are too close to rank with confidence. One of them has opposed spins and no net moment, and the values are for another.", "This is the lowest state found from 15 collinear starts. The list's distances and energies, per Cr, are from rougher runs with fewer k-points, on the structure relaxed from parallel spins. The differences below zero are too small for those runs to tell, and the lowest had no final run. The gap depends on the order: in r²SCAN+U+rVV10 and on the same k-points, another state, with opposed spins and no net moment, has a gap that is 0.06 eV wider. In the rougher runs, an opposed order at 0.0 meV per Cr has a gap in r²SCAN+U+rVV10 that is 0.15 eV wider than parallel spins'. The list leaves out further states, from 0.0 up.", "The electrons with a U may settle in several states, and this is the lowest that a search found in this cell."]}}